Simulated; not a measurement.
{"material": "KTa₀.₇₅Nb₀.₂₅O₃/LaScO₃ on LaScO₃(001)", "family": "junctions of perovskite oxides", "design": {"substrate": "LaScO3", "face": "001", "first": "KTa0.75Nb0.25O3", "second": "LaScO3"}, "junction": "KTa₀.₇₅Nb₀.₂₅O₃/LaScO₃ on LaScO₃(001)", "structure": "perovskite", "substrate": "LaScO₃", "face": "(001)", "method": {"program": "dft", "version": "0.2.0 for most permittivities and relaxations of superlattices", "settings": "PAW at 520 eV. Each layer is relaxed in r²SCAN as a strained bulk crystal. Its band edges are those of a dielectric-dependent hybrid, which is PBE0 with its share of exact exchange set once to the inverse of the layer's electronic permittivity in r²SCAN. r²SCAN adds the shifts from a finer k-mesh and from spin–orbit coupling. The potentials at the atoms of an r²SCAN superlattice line up the two layers, whose middles are held while the interfaces relax, and the barriers are the mean of its two interfaces'."}, "check_against_measurements": {"summary": "The barrier for holes was compared with five measured junctions (Schafranek et al., 2011; Treske et al., 2015; Baniecki et al., 2017; Kim et al., 2019; Hoffmann et al., 2026), which are too few for a verdict. Two of the five are photoemission values that their authors think 0.3 and 0.4 eV too small, and two more junctions were left out since laboratories disagree. Its mean error was 0.58 eV in a value, more than the measured values' mean size of 0.34 eV, and 0.43 eV in a change between two junctions, which beats predicting no change (0.73 eV) only through one of the five. Two barriers calculated as 1.1 eV were measured as 0.16 and 0.30 eV, and one calculated as −0.54 eV as 0.15 eV. HSE06, which hadn't been chosen beforehand, did better on the same five, with 0.37 eV in a value and 0.16 eV in a change. The barrier for electrons did worse than predicting no change, with a mean error of 1.2 eV on six junctions, whose values were derived from valence offsets and gaps, or from tunnelling fits that their authors call underestimates (Kim et al., 2017 and 2019; Cho et al., 2021). Alloys and the gaps are unchecked.", "properties": {"barrier for holes": {"bar": "missed, with too few cases, an error in a change of 0.43 eV, against a bar of 0.35 and 0.73 for predicting no change, and an error in a value of 0.58 eV, against a bar of 0.17", "least_change_taken_as_resolved": "0.75 eV"}}, "failed": {"barrier for electrons": "an error in a change of 0.83 eV, against a bar of 0.13 and 0.27 for predicting no change"}}, "warnings": "An alloy is one small ordered cell, the interfaces are undoped, and the atoms don't vibrate. Whether a layer could be grown, or would relax its strain, separate or take another structure, is untested. Each bulk layer keeps a centre of inversion, so a ferroelectric is calculated unpolarised. The superlattice's free planes can polarise. In five junctions with a titanate, barring their moves in the plane changed the r²SCAN line-up by up to 0.05 eV. Relaxed in the DFT code's r²SCAN, eleven alloys' lattice constants lay from 0.1% below to 0.8% above the interpolated ones, so an alloy's strains can be out by that much. Two B cations in equal amounts are in rock-salt order, whose gap may be far from a random alloy's. The layers share an AO plane at one interface and a BO₂ plane at the other, and the barriers are the mean of the two. Those planes leave no charge even where the cations' valences differ, so any electron gas is left out.", "definitions": "The barrier for electrons is the second layer's conduction edge less the first's, and that for holes is the first's valence edge less the second's. Of the four methods, the last is the result, and the only one that the check against measurements speaks of. The substrate only sets the lattice in the plane. Strain is positive under tension, against a lattice that in an alloy is interpolated linearly between calculated ones.", "barriers_from_the_first_layer_into_the_second_eV": {"r²SCAN": {"electrons": 2.218, "holes": 0.029}, "HSE06": {"electrons": 2.634, "holes": 0.038}, "dielectric-dependent hybrid": {"electrons": 2.637, "holes": 0.165}, "that hybrid with spin–orbit coupling": {"electrons": 2.692, "holes": 0.152}}, "calculated_alignment": "straddling (type I)", "layers": [{"material": "KTa₀.₇₅Nb₀.₂₅O₃", "is_an_ordered_model_of_an_alloy": true, "strains_along_the_cell_vectors_in_the_plane_percent": [1.56, 1.56], "principal_strains_in_the_plane_percent": [1.56, 1.56], "strain_along_the_growth_percent": -0.54, "mean_bonds_A": {"Ta–O": 2.012, "Nb–O": 2.015}, "mean_B_O_B_angles_degrees": {"in the plane": 180.0, "across the plane": 180.0}, "electronic_permittivity_r2scan": 5.16, "share_of_exact_exchange": 0.194, "orbitals_of_the_edges_r2scan": {"valence": {"O 2p": 1.0}, "conduction": {"O 2p": 0.005, "Ta 5d": 0.433, "Nb 4d": 0.561}}, "gap_eV": {"r²SCAN": 2.19, "HSE06": 3.104, "dielectric-dependent hybrid": 3.37, "that hybrid with spin–orbit coupling": 3.325}, "structure_before_relaxing_A": {"symbols": ["O", "O", "O", "O", "O", "O", "O", "O", "O", "O", "O", "O", "Ta", "Ta", "Ta", "Nb", "K", "K", "K", "K"], "cell": [[5.733, 0.0, 0.0], [0.0, 5.733, 0.0], [0.0, 0.0, 7.909251]], "positions": [[1.289925, 1.576575, -0.197737], [4.156425, 1.289925, 0.197737], [1.576575, 4.443075, -0.197737], [4.443075, 4.156425, 0.197737], [0.286642, 0.0, 1.977313], [2.579858, 2.8665, 1.977313], [1.289925, 1.576575, 4.152362], [4.156425, 1.289925, 3.756888], [1.576575, 4.443075, 4.152362], [4.443075, 4.156425, 3.756888], [-0.286642, 0.0, 5.931938], [3.153142, 2.8665, 5.931938], [0.0, 0.0, 0.0], [2.8665, 2.8665, 0.0], [0.0, 0.0, 3.954625], [2.8665, 2.8665, 3.954625], [2.8665, 0.0, 1.977313], [0.0, 2.8665, 1.977313], [2.8665, 0.0, 5.931938], [0.0, 2.8665, 5.931938]]}, "structure_after_relaxing_A": {"symbols": ["O", "O", "O", "O", "O", "O", "O", "O", "O", "O", "O", "O", "Ta", "Ta", "Ta", "Nb", "K", "K", "K", "K"], "cell": [[5.733, 0.0, 0.0], [0.0, 5.733, 0.0], [1.2e-05, 1.4e-05, 7.939834]], "positions": [[1.433684, 1.433662, 7.939812], [4.299342, 1.433663, 2.1e-05], [1.43367, 4.299351, 7.939812], [4.299328, 4.299352, 2.2e-05], [2e-06, -1.5e-05, 1.983714], [2.8665, 2.866486, 1.985052], [1.430748, 1.430739, 3.969937], [4.302283, 1.430756, 3.969904], [1.430729, 4.302257, 3.96993], [4.302264, 4.302275, 3.969897], [5.73301, 2.9e-05, 5.956119], [2.866512, 2.866528, 5.954781], [-0.0, 0.0, -0.0], [2.8665, 2.8665, -0.0], [6e-06, 7e-06, 3.969917], [2.866506, 2.866507, 3.969917], [2.866493, -9e-06, 1.988622], [1.1e-05, 2.866491, 1.988611], [2.866519, 2.3e-05, 5.951212], [1e-06, 2.866523, 5.951222]]}}, {"material": "LaScO₃", "is_an_ordered_model_of_an_alloy": false, "strains_along_the_cell_vectors_in_the_plane_percent": [0.0, 0.0], "principal_strains_in_the_plane_percent": [0.0, 0.0], "strain_along_the_growth_percent": -0.12, "mean_bonds_A": {"Sc–O": 2.104}, "mean_B_O_B_angles_degrees": {"in the plane": 149.3, "across the plane": 147.5}, "electronic_permittivity_r2scan": 4.64, "share_of_exact_exchange": 0.216, "orbitals_of_the_edges_r2scan": {"valence": {"O 2p": 0.96, "La 5p": 0.011, "La 5d": 0.019, "La 4f": 0.006}, "conduction": {"O 2p": 0.022, "Sc 3d": 0.63, "La 5d": 0.099, "La 4f": 0.249}}, "gap_eV": {"r²SCAN": 4.437, "HSE06": 5.776, "dielectric-dependent hybrid": 6.172, "that hybrid with spin–orbit coupling": 6.168}, "structure_before_relaxing_A": {"symbols": ["O", "O", "O", "O", "O", "O", "O", "O", "O", "O", "O", "O", "Sc", "Sc", "Sc", "Sc", "La", "La", "La", "La"], "cell": [[5.733, 0.0, 0.0], [0.0, 5.733, 0.0], [0.0, 0.0, 8.107]], "positions": [[1.289925, 1.576575, -0.202692], [4.156425, 1.289925, 0.202692], [1.576575, 4.443075, -0.202692], [4.443075, 4.156425, 0.202692], [0.286626, 0.0, 2.02675], [2.579874, 2.8665, 2.02675], [1.289925, 1.576575, 4.256192], [4.156425, 1.289925, 3.850808], [1.576575, 4.443075, 4.256192], [4.443075, 4.156425, 3.850808], [-0.286626, 0.0, 6.08025], [3.153126, 2.8665, 6.08025], [0.0, 0.0, 0.0], [2.8665, 2.8665, 0.0], [0.0, 0.0, 4.0535], [2.8665, 2.8665, 4.0535], [2.8665, 0.0, 2.02675], [0.0, 2.8665, 2.02675], [2.8665, 0.0, 6.08025], [0.0, 2.8665, 6.08025]]}, "structure_after_relaxing_A": {"symbols": ["O", "O", "O", "O", "O", "O", "O", "O", "O", "O", "O", "O", "Sc", "Sc", "Sc", "Sc", "La", "La", "La", "La"], "cell": [[5.733, 0.0, 0.0], [0.0, 5.733, 0.0], [0.0, 0.0, 8.097501]], "positions": [[1.182107, 1.69116, 7.6738], [4.048607, 1.17534, 0.423701], [1.684393, 4.55766, 7.6738], [4.550893, 4.04184, 0.423701], [0.56364, 0.175148, 2.024375], [2.30286, 3.041648, 2.024375], [1.182107, 1.69116, 4.472452], [4.048607, 1.17534, 3.625049], [1.684393, 4.55766, 4.472452], [4.550893, 4.04184, 3.625049], [5.16936, -0.175148, 6.073126], [3.43014, 2.691352, 6.073126], [0.0, 0.0, -0.0], [2.8665, 2.8665, -0.0], [0.0, 0.0, 4.048751], [2.8665, 2.8665, 4.048751], [2.921745, -0.229547, 2.024375], [-0.055245, 2.636953, 2.024375], [2.811255, 0.229547, 6.073126], [0.055245, 3.096047, 6.073126]]}}], "superlattice": {"thicknesses_A": {"KTa₀.₇₅Nb₀.₂₅O₃": 21.8, "LaScO₃": 26.3}, "atoms_held": [1, 3, 6, 8, 11, 14, 17, 20, 23, 26, 29, 31, 34, 36, 39, 42, 45, 48, 51, 53, 56, 59, 63, 66, 70, 73, 76, 79, 82, 85, 89, 92, 95, 98, 102, 105, 108, 111, 115, 118], "structure_before_relaxing_A": {"symbols": ["O", "O", "O", "O", "O", "O", "O", "O", "O", "O", "O", "O", "O", "O", "O", "O", "O", "O", "O", "O", "O", "O", "O", "O", "O", "O", "O", "O", "O", "O", "O", "O", "O", "Ta", "Ta", "Ta", "Ta", "Ta", "Ta", "Ta", "Ta", "Nb", "Nb", "Nb", "K", "K", "K", "K", "K", "K", "K", "K", "K", "K", "K", "O", "O", "O", "O", "O", "O", "O", "O", "O", "O", "O", "O", "O", "O", "O", "O", "O", "O", "O", "O", "O", "O", "O", "O", "O", "O", "O", "O", "O", "O", "O", "O", "O", "O", "O", "O", "O", "O", "O", "Sc", "Sc", "Sc", "Sc", "Sc", "Sc", "Sc", "Sc", "Sc", "Sc", "Sc", "Sc", "Sc", "La", "La", "La", "La", "La", "La", "La", "La", "La", "La", "La", "La", "La"], "cell": [[5.733, 0.0, 0.0], [0.0, 5.733, 0.0], [3.3e-05, 3.8e-05, 48.151422]], "positions": [[1.433705, 1.433687, 48.1514], [1.433684, 1.433662, 7.939812], [1.433696, 1.433676, 15.879646], [4.299354, 1.433677, 7.939855], [4.299366, 1.433691, 15.879689], [1.433691, 4.299376, 48.1514], [1.43367, 4.299351, 7.939812], [1.433682, 4.299365, 15.879646], [4.29934, 4.299366, 7.939856], [4.299352, 4.29938, 15.87969], [2e-06, 5.732985, 1.983714], [1.4e-05, 5.732999, 9.923548], [2.6e-05, 5.733013, 17.863382], [2.8665, 2.866486, 1.985052], [2.866512, 2.8665, 9.924886], [2.866524, 2.866514, 17.86472], [1.430748, 1.430739, 3.969937], [1.43076, 1.430753, 11.909771], [1.430772, 1.430767, 19.849605], [4.302283, 1.430756, 3.969904], [4.302295, 1.43077, 11.909738], [4.302307, 1.430784, 19.849572], [1.430729, 4.302257, 3.96993], [1.430741, 4.302271, 11.909764], [1.430753, 4.302285, 19.849598], [4.302264, 4.302275, 3.969897], [4.302276, 4.302289, 11.909731], [4.302288, 4.302303, 19.849565], [1e-05, 2.9e-05, 5.956119], [2.2e-05, 4.3e-05, 13.895953], [2.866512, 2.866528, 5.954781], [2.866524, 2.866542, 13.894615], [2.866536, 2.866556, 21.834449], [-0.0, 0.0, 0.0], [1.2e-05, 1.4e-05, 7.939834], [2.4e-05, 2.8e-05, 15.879668], [2.866512, 2.866514, 7.939834], [2.866524, 2.866528, 15.879668], [6e-06, 7e-06, 3.969917], [1.8e-05, 2.1e-05, 11.909751], [3e-05, 3.5e-05, 19.849585], [2.866506, 2.866507, 3.969917], [2.866518, 2.866521, 11.909751], [2.86653, 2.866535, 19.849585], [2.866493, 5.732991, 1.988622], [2.866505, 5.733005, 9.928456], [2.866517, 1.9e-05, 17.86829], [1.1e-05, 2.866491, 1.988611], [2.3e-05, 2.866505, 9.928445], [3.5e-05, 2.866519, 17.868279], [2.866519, 2.3e-05, 5.951212], [2.866531, 3.7e-05, 13.891046], [5.733001, 2.866523, 5.951222], [1.3e-05, 2.866537, 13.891056], [2.5e-05, 2.866551, 21.83089], [1.18214, 1.691198, 23.435218], [1.18214, 1.691198, 31.532719], [1.18214, 1.691198, 39.63022], [4.04864, 1.175378, 24.28262], [4.04864, 1.175378, 32.380121], [4.04864, 1.175378, 40.477622], [4.048607, 1.17534, 0.423701], [1.684426, 4.557698, 23.435218], [1.684426, 4.557698, 31.532719], [1.684426, 4.557698, 39.63022], [4.550926, 4.041878, 24.28262], [4.550926, 4.041878, 32.380121], [4.550926, 4.041878, 40.477622], [4.550893, 4.04184, 0.423701], [0.563673, 0.175186, 25.883294], [0.563673, 0.175186, 33.980795], [0.563673, 0.175186, 42.078296], [2.302893, 3.041686, 25.883294], [2.302893, 3.041686, 33.980795], [2.302893, 3.041686, 42.078296], [1.18214, 1.691198, 28.331371], [1.18214, 1.691199, 36.428872], [1.18214, 1.691198, 44.526373], [4.04864, 1.175378, 27.483968], [4.04864, 1.175378, 35.581469], [4.04864, 1.175378, 43.67897], [1.684426, 4.557698, 28.331371], [1.684426, 4.557698, 36.428872], [1.684426, 4.557698, 44.526373], [4.550926, 4.041878, 27.483968], [4.550926, 4.041878, 35.581469], [4.550926, 4.041878, 43.67897], [5.169393, 5.55789, 21.834544], [5.169393, 5.55789, 29.932045], [5.169393, 5.55789, 38.029546], [5.169393, 5.55789, 46.127047], [3.430173, 2.691391, 29.932045], [3.430173, 2.691391, 38.029546], [3.430173, 2.691391, 46.127047], [3.3e-05, 3.8e-05, 23.858919], [3.3e-05, 3.8e-05, 31.95642], [3.3e-05, 3.8e-05, 40.053921], [2.866533, 2.866538, 23.858919], [2.866533, 2.866539, 31.95642], [2.866533, 2.866538, 40.053921], [2.8665, 2.8665, -0.0], [3.3e-05, 3.8e-05, 27.90767], [3.3e-05, 3.8e-05, 36.005171], [3.3e-05, 3.8e-05, 44.102672], [2.866533, 2.866538, 27.90767], [2.866533, 2.866538, 36.005171], [2.866533, 2.866538, 44.102672], [2.921778, 5.503491, 25.883294], [2.921778, 5.503492, 33.980795], [2.921778, 5.503492, 42.078296], [5.677788, 2.636992, 25.883294], [5.677788, 2.636992, 33.980795], [5.677788, 2.636992, 42.078296], [2.811288, 0.229585, 21.834544], [2.811288, 0.229585, 29.932045], [2.811288, 0.229585, 38.029546], [2.811288, 0.229585, 46.127047], [0.055278, 3.096085, 29.932045], [0.055278, 3.096086, 38.029546], [0.055278, 3.096086, 46.127047]]}, "structure_after_relaxing_A": {"symbols": ["O", "O", "O", "O", "O", "O", "O", "O", "O", "O", "O", "O", "O", "O", "O", "O", "O", "O", "O", "O", "O", "O", "O", "O", "O", "O", "O", "O", "O", "O", "O", "O", "O", "Ta", "Ta", "Ta", "Ta", "Ta", "Ta", "Ta", "Ta", "Nb", "Nb", "Nb", "K", "K", "K", "K", "K", "K", "K", "K", "K", "K", "K", "O", "O", "O", "O", "O", "O", "O", "O", "O", "O", "O", "O", "O", "O", "O", "O", "O", "O", "O", "O", "O", "O", "O", "O", "O", "O", "O", "O", "O", "O", "O", "O", "O", "O", "O", "O", "O", "O", "O", "Sc", "Sc", "Sc", "Sc", "Sc", "Sc", "Sc", "Sc", "Sc", "Sc", "Sc", "Sc", "Sc", "La", "La", "La", "La", "La", "La", "La", "La", "La", "La", "La", "La", "La"], "cell": [[5.733, 0.0, 0.0], [0.0, 5.733, 0.0], [3.3e-05, 3.8e-05, 48.151422]], "positions": [[1.324448, 1.447457, 47.723549], [1.433684, 1.433662, 7.939812], [1.41613, 1.413626, 15.859793], [4.299354, 1.433677, 7.939855], [4.310588, 1.413041, 15.897711], [1.434601, 4.418759, 47.718653], [1.43367, 4.299351, 7.939812], [1.439858, 4.278711, 15.859651], [4.29934, 4.299366, 7.939856], [4.279507, 4.277163, 15.899996], [0.122225, 5.736367, 1.938983], [1.4e-05, 5.732999, 9.923548], [0.058561, 5.700795, 17.85949], [2.740526, 2.871204, 2.055074], [2.866512, 2.8665, 9.924886], [2.785044, 2.832447, 17.859429], [1.404931, 1.408565, 4.009346], [1.43076, 1.430753, 11.909771], [1.44303, 1.367726, 20.009222], [4.294007, 1.439453, 3.933089], [4.302295, 1.43077, 11.909738], [4.292888, 1.406355, 19.742301], [1.403463, 4.326533, 4.01049], [1.430741, 4.302271, 11.909764], [1.478435, 4.334999, 19.991703], [4.292804, 4.299044, 3.933858], [4.302276, 4.302289, 11.909731], [4.275679, 4.309565, 19.748611], [-0.031225, 0.001351, 5.958646], [2.2e-05, 4.3e-05, 13.895953], [2.866097, 2.867238, 5.970344], [2.866524, 2.866542, 13.894615], [3.091351, 2.753756, 21.731073], [-0.051493, 0.026436, 0.014158], [1.2e-05, 1.4e-05, 7.939834], [0.001503, 0.11482, 15.876538], [2.866512, 2.866514, 7.939834], [2.856787, 2.981412, 15.875541], [0.143352, 0.001903, 4.003706], [1.8e-05, 2.1e-05, 11.909751], [-0.033339, 0.136799, 19.855551], [3.011752, 2.868873, 3.938402], [2.866518, 2.866521, 11.909751], [2.887395, 3.034915, 19.849638], [2.910013, 5.736519, 2.009145], [2.866505, 5.733005, 9.928456], [2.850563, 0.076891, 17.830555], [0.034198, 2.870889, 2.003158], [2.3e-05, 2.866505, 9.928445], [0.000978, 2.931275, 17.844559], [2.905246, 0.00114, 5.965774], [2.866531, 3.7e-05, 13.891046], [5.769947, 2.867247, 5.967751], [1.3e-05, 2.866537, 13.891056], [0.024689, 2.963723, 21.904041], [1.37215, 1.54826, 23.591825], [1.18214, 1.691198, 31.532719], [1.181372, 1.691169, 39.632849], [4.123749, 1.18579, 24.139457], [4.04864, 1.175378, 32.380121], [4.048846, 1.179785, 40.483573], [4.298365, 1.356724, 0.004799], [1.829398, 4.62066, 23.54211], [1.684426, 4.557698, 31.532719], [1.681838, 4.558615, 39.630958], [4.551938, 4.081116, 24.323949], [4.550926, 4.041878, 32.380121], [4.546597, 4.046572, 40.48656], [4.398896, 4.287964, -0.004333], [0.555195, 0.144763, 25.90247], [0.563673, 0.175186, 33.980795], [0.551174, 0.174552, 42.068589], [2.328811, 3.047159, 25.895176], [2.302893, 3.041686, 33.980795], [2.306118, 3.043816, 42.066661], [1.200341, 1.688935, 28.330302], [1.18214, 1.691199, 36.428872], [1.115388, 1.742739, 44.468681], [4.069822, 1.186468, 27.459559], [4.04864, 1.175378, 35.581469], [4.006273, 1.131196, 43.726253], [1.696544, 4.556035, 28.341828], [1.684426, 4.557698, 36.428872], [1.743298, 4.618221, 44.465729], [4.575691, 4.032048, 27.496339], [4.550926, 4.041878, 35.581469], [4.590939, 3.997601, 43.746271], [5.398882, 5.687143, 21.759497], [5.171157, 5.561625, 29.935395], [5.169393, 5.55789, 38.029546], [5.296572, 5.648109, 46.107936], [3.439205, 2.687631, 29.936275], [3.430173, 2.691391, 38.029546], [3.30738, 2.726981, 46.087539], [0.085185, -0.042417, 23.885821], [3.3e-05, 3.8e-05, 31.95642], [-0.005362, 0.00105, 40.045085], [2.865722, 2.878367, 23.901033], [2.866533, 2.866539, 31.95642], [2.867165, 2.867785, 40.046586], [2.873682, 2.908076, -0.004332], [0.009425, -0.002002, 27.909656], [3.3e-05, 3.8e-05, 36.005171], [0.022157, -0.012609, 44.077682], [2.886872, 2.875896, 27.91245], [2.866533, 2.866538, 36.005171], [2.833037, 2.857696, 44.087698], [2.942327, 5.529533, 25.846632], [2.921778, 5.503492, 33.980795], [2.912818, 5.499273, 42.076783], [5.701668, 2.637662, 25.869989], [5.677788, 2.636992, 33.980795], [5.677518, 2.63134, 42.080848], [2.861863, 0.253359, 22.00586], [2.813319, 0.231168, 29.930456], [2.811288, 0.229585, 38.029546], [2.853243, 0.171411, 46.121833], [0.063694, 3.096765, 29.921386], [0.055278, 3.096086, 38.029546], [-0.039818, 3.003766, 46.131624]]}}, "run_times": ["r²SCAN relaxation of a strained layer in the DFT code, 4 runs (20 atoms): 25 to 60 s each on 16 vCPUs (AMD EPYC, Intel Xeon).", "r²SCAN bands and permittivity of a strained layer in the DFT code, 2 runs (20 atoms): 37 to 61 s each on 16 vCPUs (AMD EPYC).", "r²SCAN, HSE06, dielectric-dependent hybrid and spin–orbit levels of a strained layer in the DFT code, 2 runs (20 atoms): 133 to 134 s each on 16 vCPUs (AMD EPYC, Intel Xeon).", "r²SCAN relaxation of the superlattice (120 atoms): 184 s on 16 vCPUs (AMD EPYC)."]}